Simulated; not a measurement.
{"formula": "Fe4CuAl5", "space_group": "P4/mmm", "property": "relaxed structure and formation energy", "method": {"name": "r²SCAN", "program": "dft", "known_error": "On magnetic metals in our tests, it missed measured formation enthalpies by 0.08 eV per atom and volumes by 2% on average. Its competing phases and elements may have used any of our builds. Put on one zero, their energies agreed within 0.13 meV per atom in nine of ten, but about one magnetic run in fifty ended in another state."}, "notes": ["A learned potential took the relaxation's first steps, and DFT finished it. No distortion of lower symmetry was looked for, except any that an order of spins or orbitals brings, so the crystal may be unstable against one.", "The hull is built from a list of measured and predicted phases of these elements, in the same method. Most of those were relaxed by a learned potential and then loosely by DFT, which in a few left the potential's cell as it was.", "In our tests the cohesive energies of 22 transition metals missed by 0.4 eV per atom on average, and a compound carries its elements' errors in proportion.", "The states at the Fermi level are averaged over about 0.1 eV.", "A label such as Fe1 counts that element's sites, in the structure's order.", "The formation energy is relative to ferromagnetic bcc Fe, fcc Cu and fcc Al.", "r²SCAN puts the magnetic metals Cr, Fe and Co too low in energy beside many of their compounds, so one that has been made can seem unstable, most of all where that element is among its competing phases. In our tests, the formation energies of CoSb, Co₂P, Zr₂Co, HfCo₂, FeGe, FeSi and Cr₃Si lay about 0.1 to 0.2 eV per atom above measured ones, but those of Pt's alloys with Cr or Fe (CrPt₃, FePt, FePt₃ and Fe₃Pt) lay about as far below.", "r²SCAN can give a metal moments that are too large, or that the real one lacks, and can choose the wrong order."], "values": {"formation_energy_eV_per_atom": -0.207, "energy_above_hull_meV_per_atom": 40, "cohesive_energy_eV_per_atom": 4.26, "band_gap_eV": 0.0, "states_at_fermi_level_per_eV_per_atom": 0.37, "unenhanced_sommerfeld_coefficient_mJ_per_K2_per_mol_of_atoms": 0.88, "density_g_per_cm3": 5.66, "volume_Å3_per_atom": 12.38, "magnetic_order": "antiferromagnetic", "kind_of_order_is_decided_in_this_method": true, "net_moment_μB_per_formula_unit": 0.0, "dimensions_of_bonding": 3, "is_polar": false, "nearest_neighbours_Å": {"Fe–Al": 2.49, "Cu–Al": 2.58}, "neighbours": {"Fe1": "8 Al (4 at 2.50 and 4 at 2.51 Å), 1 Fe at 2.83 Å and 1 Cu at 2.85 Å", "Fe2": "8 Al (4 at 2.49 and 4 at 2.56 Å) and 2 Fe at 2.65 and 2.83 Å", "Cu": "8 Al at 2.58 Å, 2 Fe at 2.85 Å and 4 Cu at 2.97 Å", "Al1": "8 Fe at 2.49 Å and 2 Al at 2.79 Å", "Al2": "4 Fe at 2.50 Å, 4 Cu at 2.58 Å and 6 Al (1 at 2.71, 4 at 2.97 and 1 at 3.00 Å)", "Al3": "8 Fe (4 at 2.51 and 4 at 2.56 Å) and 6 Al (1 at 2.71, 1 at 2.79 and 4 at 2.97 Å)"}, "lowest_mixture_of_other_formulas": [{"formula": "Fe3Al4", "space_group": "C2/m", "share_of_atoms": 0.42, "formation_energy_eV_per_atom": -0.251, "structure_is_by_analogy": true}, {"formula": "FeCuAl2", "space_group": "P4/mmm", "share_of_atoms": 0.4, "formation_energy_eV_per_atom": -0.254, "structure_is_from": "Alexandria"}, {"formula": "Fe2Al", "space_group": "P-3m1", "share_of_atoms": 0.18, "formation_energy_eV_per_atom": -0.227, "structure_is_from": "Alexandria"}], "energy_above_that_mixture_meV_per_atom": 40}, "structure": {"cell": {"a": 2.973, "c": 14.007}, "sites": [["Fe", "2g", 0, 0, 0.2032], ["Fe", "2g", 0, 0, 0.4052], ["Cu", "1a", 0, 0, 0], ["Al", "1d", 0.5, 0.5, 0.5], ["Al", "2h", 0.5, 0.5, 0.1071], ["Al", "2h", 0.5, 0.5, 0.3007]], "relaxed_in": "r²SCAN", "before_relaxation": {"source": "a calculated one from the Alexandria database", "space_group": "P4/mmm", "cell": {"a": 2.9, "c": 14.394}, "sites": [["Fe", "2g", 0, 0, 0.2022], ["Fe", "2g", 0, 0, 0.402], ["Cu", "1a", 0, 0, 0], ["Al", "1d", 0.5, 0.5, 0.5], ["Al", "2h", 0.5, 0.5, 0.1106], ["Al", "2h", 0.5, 0.5, 0.3012]]}}, "notes_on_the_results": {"notes": ["Another structure of this formula, one from Alexandria in space group P4/mmm too, with much the same sites but 4% larger in volume, lies 19 meV per atom below the crystal. That structure has a formation energy of −0.227 eV per atom and 12.8 Å³ per atom, and is listed with 10 atoms in its primitive cell. On its own mesh of k-points, that structure's gap is zero in r²SCAN."]}, "run_times": {"relaxation_and_ground_state": ["The learned potential PET-OMat, first guess at the structure, which DFT may not use (10 atoms): 19 s on 4 vCPUs (AMD EPYC).", "r²SCAN single point (10 atoms, 72 k-points, spin-polarised): 18 s on 4 vCPUs (AMD EPYC).", "r²SCAN relaxation, 7 runs (spin-polarised): from 17 s (20 atoms, 243 k-points, 6 steps) to 38 s (20 atoms, 243 k-points, 7 steps) on 16 vCPUs (AMD EPYC), summing to 2.6 min.", "r²SCAN single point, 15 runs (10 atoms): from 8 s (507 k-points, light settings) to 38 s (676 k-points, spin-polarised) on 4 vCPUs (AMD EPYC), summing to 4.6 min.", "r²SCAN single point, 18 runs (spin-polarised): from 10 s to 28 s (both of those: 20 atoms, 200 k-points, light settings) on 16 vCPUs (AMD EPYC), summing to 4.8 min.", "r²SCAN single point, 5 runs (20 atoms, spin-polarised, light settings): from 13 s to 3.4 min (both of those: 200 k-points) on 16 vCPUs (AMD EPYC), summing to 4.6 min.", "r²SCAN single point with band energies (20 atoms, 392 k-points, bands at 111 k-points, spin-polarised): 34 s on 16 vCPUs (AMD EPYC).", "Together these used 3.7 vCPU-hours."]}}